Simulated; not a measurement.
{"formula": "HfZr3O8", "space_group": "P1", "property": "infrared spectrum", "method": {"name": "r²SCAN, from the harmonic vibrations at Γ and the Born charges", "program": "dft", "known_error": "In our tests of r²SCAN on 200 measured infrared and Raman lines of 41 crystals, half of the frequencies were within 1.6% and nine in ten within 7%, soft ones worst, but no intensity was compared with a measurement."}, "notes": ["By symmetry, the optical modes are 33A, seen in both Raman and infrared spectra.", "Only a few kinds of bond are examined in naming a mode's motion, so it may also stretch others.", "The lines are at their harmonic, transverse frequencies. Stability away from Γ wasn't calculated. Intensities are areas, averaged over directions and for a mole of the formula as it's written. A relative one has the largest as 100. Only the main shares of the kinetic energy are given.", "The values leave out spin–orbit coupling.", "The remaining notes are on the crystal's structure and ground state.", "The gap in r²SCAN is typically 20 to 30% too narrow, by our tests."], "caution": "Some of these results are doubtful; see the notes after them.", "structure": {"cell": {"a": 5.062, "b": 5.088, "c": 5.276, "alpha": 89.92, "beta": 89.98, "gamma": 89.85}, "sites": [["Hf", "1a", 0, 0, 0], ["Zr", "1a", 0.0015, 0.4996, 0.5627], ["Zr", "1a", 0.534, 0.9992, 0.501], ["Zr", "1a", 0.5339, 0.4999, 0.0624], ["O", "1a", 0.1996, 0.8585, 0.6688], ["O", "1a", 0.2, 0.3551, 0.8999], ["O", "1a", 0.3337, 0.8597, 0.1672], ["O", "1a", 0.3392, 0.361, 0.4006], ["O", "1a", 0.732, 0.7508, 0.8025], ["O", "1a", 0.7329, 0.2495, 0.7626], ["O", "1a", 0.8059, 0.7519, 0.3005], ["O", "1a", 0.807, 0.2502, 0.261]], "relaxed_in": "r²SCAN", "starting_structure": "an ordered model of a disordered alloy, made by putting other elements into a structure from the Materials Project or the Crystallography Open Database and relaxing it with the learned potential PET-OMat"}, "values": {"infrared_active_lines": 33, "strongest_line_cm-1": 392, "its_intensity_km_per_mol": 2177, "total_intensity_km_per_mol": 14460, "highest_polar_longitudinal_frequency_cm-1": 791, "lines": [{"frequency_cm-1": 124, "symmetry": "A", "relative_intensity": 13, "raman_active": true, "kinetic_energy": "O 68%, Zr 21%"}, {"frequency_cm-1": 145, "symmetry": "A", "relative_intensity": 0, "raman_active": true, "kinetic_energy": "Hf 53%, Zr 42%"}, {"frequency_cm-1": 159, "symmetry": "A", "relative_intensity": 3, "raman_active": true, "kinetic_energy": "Zr 49%, Hf 40%"}, {"frequency_cm-1": 163, "symmetry": "A", "relative_intensity": 1, "raman_active": true, "kinetic_energy": "Zr 56%, Hf 40%"}, {"frequency_cm-1": 175, "symmetry": "A", "relative_intensity": 4, "raman_active": true, "kinetic_energy": "Zr 72%, O 15%"}, {"frequency_cm-1": 184, "symmetry": "A", "relative_intensity": 9, "raman_active": true, "kinetic_energy": "Zr 84%"}, {"frequency_cm-1": 191, "symmetry": "A", "relative_intensity": 4, "raman_active": true, "kinetic_energy": "Zr 83%, O 16%"}, {"frequency_cm-1": 228, "symmetry": "A", "relative_intensity": 69, "raman_active": true, "kinetic_energy": "O 73%, Zr 23%"}, {"frequency_cm-1": 254, "symmetry": "A", "relative_intensity": 45, "raman_active": true, "kinetic_energy": "O 80%, Zr 18%"}, {"frequency_cm-1": 286, "symmetry": "A", "relative_intensity": 9, "raman_active": true, "kinetic_energy": "O 79%, Zr 18%", "motion": "stretches Zr–O"}, {"frequency_cm-1": 289, "symmetry": "A", "relative_intensity": 17, "raman_active": true, "kinetic_energy": "O 67%, Zr 28%"}, {"frequency_cm-1": 298, "symmetry": "A", "relative_intensity": 11, "raman_active": true, "kinetic_energy": "O 60%, Zr 34%"}, {"frequency_cm-1": 305, "symmetry": "A", "relative_intensity": 0, "raman_active": true, "kinetic_energy": "O 87%"}, {"frequency_cm-1": 316, "symmetry": "A", "relative_intensity": 79, "raman_active": true, "kinetic_energy": "O 75%, Zr 19%", "motion": "stretches Zr–O"}, {"frequency_cm-1": 326, "symmetry": "A", "relative_intensity": 12, "raman_active": true, "kinetic_energy": "O 57%, Zr 39%"}, {"frequency_cm-1": 337, "symmetry": "A", "relative_intensity": 45, "raman_active": true, "kinetic_energy": "O 54%, Zr 43%", "motion": "stretches Zr–O"}, {"frequency_cm-1": 356, "symmetry": "A", "relative_intensity": 12, "raman_active": true, "kinetic_energy": "O 59%, Zr 36%"}, {"frequency_cm-1": 363, "symmetry": "A", "relative_intensity": 8, "raman_active": true, "kinetic_energy": "O 75%, Zr 21%"}, {"frequency_cm-1": 384, "symmetry": "A", "relative_intensity": 97, "raman_active": true, "kinetic_energy": "O 75%, Zr 22%", "motion": "stretches Zr–O"}, {"frequency_cm-1": 392, "symmetry": "A", "relative_intensity": 100, "raman_active": true, "kinetic_energy": "O 81%, Zr 18%", "motion": "stretches Zr–O"}, {"frequency_cm-1": 398, "symmetry": "A", "relative_intensity": 12, "raman_active": true, "kinetic_energy": "O 96%"}, {"frequency_cm-1": 448, "symmetry": "A", "relative_intensity": 60, "raman_active": true, "kinetic_energy": "O 93%", "motion": "stretches Zr–O"}, {"frequency_cm-1": 469, "symmetry": "A", "relative_intensity": 6, "raman_active": true, "kinetic_energy": "O 99%", "motion": "stretches Zr–O"}, {"frequency_cm-1": 474, "symmetry": "A", "relative_intensity": 0, "raman_active": true, "kinetic_energy": "O 99%"}, {"frequency_cm-1": 515, "symmetry": "A", "relative_intensity": 18, "raman_active": true, "kinetic_energy": "O 97%"}, {"frequency_cm-1": 541, "symmetry": "A", "relative_intensity": 0, "raman_active": true, "kinetic_energy": "O 99%", "motion": "stretches Zr–O"}, {"frequency_cm-1": 568, "symmetry": "A", "relative_intensity": 0, "raman_active": true, "kinetic_energy": "O 99%", "motion": "stretches Zr–O"}, {"frequency_cm-1": 575, "symmetry": "A", "relative_intensity": 3, "raman_active": true, "kinetic_energy": "O 99%", "motion": "stretches Zr–O and Hf–O"}, {"frequency_cm-1": 619, "symmetry": "A", "relative_intensity": 6, "raman_active": true, "kinetic_energy": "O 98%", "motion": "stretches Zr–O"}, {"frequency_cm-1": 640, "symmetry": "A", "relative_intensity": 0, "raman_active": true, "kinetic_energy": "O 99%", "motion": "stretches Zr–O"}, {"frequency_cm-1": 668, "symmetry": "A", "relative_intensity": 0, "raman_active": true, "kinetic_energy": "O 100%", "motion": "stretches Zr–O"}, {"frequency_cm-1": 685, "symmetry": "A", "relative_intensity": 1, "raman_active": true, "kinetic_energy": "O 100%", "motion": "stretches Zr–O"}, {"frequency_cm-1": 729, "symmetry": "A", "relative_intensity": 16, "raman_active": true, "kinetic_energy": "O 99%", "motion": "stretches Zr–O"}]}, "ground_state": {"method": "r²SCAN", "program": "dft", "energy_above_hull_meV_per_atom": 18, "magnetic_order": "none"}, "notes_on_the_results": {"notes": ["The second strongest line, at 384 cm⁻¹, is 97% as strong as the strongest, so a small error could make them change places.", "The Born charges, as means over directions and each element's atoms, are 5.29 for Hf, 5.35 for Zr and −2.67 for O. A line's dipole needn't follow from the mean Born charges, since their principal values run from −3.91 to −1.39 for O."]}, "run_times": {"this_property": ["r²SCAN DFPT Γ-point phonons, permittivity and Born charges with their ground state (12 atoms, 72 k-points, further k-points of its own for the field's response): 3.4 min on 4 vCPUs (Intel Xeon Platinum 8259CL)."]}}